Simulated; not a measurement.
{"formula": "Bi2SbTe3", "space_group": "P-3m1", "property": "electric field gradients and quadrupole couplings", "method": {"name": "r²SCAN+rVV10", "program": "dft", "known_error": "These runs use's own PAW data, which differ from the ground state's."}, "notes": ["Spin–orbit coupling is left out, which can move the gradients at and beside Bi, Sb and Te. In our tests it moved some heavy elements' by next to nothing, and Bi's in Bi₂Se₃ by over half."], "caution": "Some of these results are doubtful; see the notes after them.", "structure": {"cell": {"a": 4.382, "c": 24.654}, "sites": [["Bi", "2c", 0, 0, 0.1299], ["Bi", "2d", "1/3", "2/3", 0.2955], ["Sb", "2d", "1/3", "2/3", 0.5304], ["Te", "2c", 0, 0, 0.3656], ["Te", "2d", "1/3", "2/3", 0.0603], ["Te", "2d", "1/3", "2/3", 0.7871]], "relaxed_in": "r²SCAN+rVV10", "starting_structure": "a calculated one from the Open Quantum Materials Database"}, "values": {"sites": {"Bi1": {"Vzz_1e21_V_per_m2": 2.61, "asymmetry": 0.0, "Vzz_axis": "along c", "isotope": "209Bi", "quadrupole_coupling_size_MHz": 26.6, "highest_NQR_line_MHz": 4.44}, "Bi2": {"Vzz_1e21_V_per_m2": 4.26, "asymmetry": 0.0, "Vzz_axis": "along c", "isotope": "209Bi", "quadrupole_coupling_size_MHz": 43.5, "highest_NQR_line_MHz": 7.24}, "Sb": {"Vzz_1e21_V_per_m2": -7.05, "asymmetry": 0.0, "isotope": "121Sb", "quadrupole_coupling_size_MHz": 92.6, "highest_NQR_line_MHz": 27.8}, "Te1": {"Vzz_1e21_V_per_m2": -0.31, "asymmetry": 0.0}, "Te2": {"Vzz_1e21_V_per_m2": -4.05, "asymmetry": 0.0}, "Te3": {"Vzz_1e21_V_per_m2": 10.6, "asymmetry": 0.0}}}, "ground_state": {"method": "r²SCAN+rVV10", "program": "dft", "energy_above_hull_meV_per_atom": 7, "magnetic_order": "none"}, "notes_on_the_results": {"notes": ["The gradients are for atoms at rest. Vzz is the tensor's principal value of largest size. A coupling is the size of eQVzz/h, for the isotope's tabulated quadrupole moment Q (Stone, IAEA, INDC(NDS)-0833, 2021, and for Bi arXiv:2503.19488). A site's number counts its element's sites in the structure's order.", "At Bi1, a coarser mesh of k-points changes the gradient by 18%.", "At Bi2, a coarser mesh of k-points changes the gradient by 5%.", "By Löwdin's projections in the DFT code, Bi1's p orbital along the axis of Vzz holds 0.86 electrons, and the two across it 0.88 each on average; Bi2's p orbital along the axis of Vzz holds 0.87 electrons, and the two across it 0.89 each on average. These counts move charge from anions to cations, so they compare only between sites with like neighbours, and to about 0.03 electron. In our tests an imbalance of under 0.2 electron followed the gradient poorly.", "At Sb, Te1, Te2 and Te3, a coarser mesh of k-points may change the gradient by up to a quarter, or by 0.04 × 10²¹ V/m² where it is small.", "The remaining notes are on the crystal's structure and ground state.", "The ground state's bands, in r²SCAN+rVV10, touch or overlap only slightly, and that functional can close a real gap."]}, "run_times": {"this_property": ["r²SCAN+rVV10 single point with electric field gradients (12 atoms, 450 k-points): 94 s on 4 vCPUs (Intel Xeon).", "r²SCAN+rVV10 single point with electric field gradients on a coarser k-mesh as a check (12 atoms, 242 k-points): 61 s on 4 vCPUs (Intel Xeon).", "r²SCAN+rVV10 single point (12 atoms, 144 k-points): 31 s on 4 vCPUs (AMD EPYC).", "Together these used 12 vCPU-minutes."]}}